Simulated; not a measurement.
{"formula": "Fe7Si4O16", "space_group": "P2_1/c", "property": "effective masses", "method": {"name": "r²SCAN+U without spin–orbit coupling or phonons, as the bare bands' conductivity masses, averaged over each edge's carriers at 300 K", "program": "The DFT code and BoltzTraP2 26.3.1"}, "notes": ["A carrier's mass is the harmonic mean over directions.", "The distance to the next band is the least at one k-point, among the states within 0.1 eV of the edge.", "The moments are held in their order, which a real crystal may have lost at 300 K. Another order, even of nearly the same energy, can halve or double a heavy mass.", "Values are capped at 50 mₑ. A heavier mass is only rough, and the interpolation's noise can make it far too light.", "The calculated cell is nearly 2 copies of a smaller one. That folds the bands, so the next band can be the same one, brought from another wavevector.", "These masses can depend strongly on the U, and with the same U two codes differed by a quarter in one of our tests. Real carriers in such a crystal may hop as small polarons, which are left out.", "The remaining notes are on the crystal's structure and ground state.", "In our tests on oxides, the gap in r²SCAN with a U missed measured ones by 0.5 eV on average, and was about as often too wide as too narrow.", "r²SCAN+U can choose the wrong magnetic order, or give one to a crystal that really has none."], "caution": "Some of these results are doubtful; see the notes after them.", "structure": {"cell": {"a": 11.859, "b": 4.844, "c": 10.32, "beta": 90.85}, "sites": [["Fe", "2a", 0, 0, 0], ["Fe", "4e", 0.1262, 0.0182, 0.2807], ["Fe", "4e", 0.2648, 0.5026, 0.5047], ["Fe", "4e", 0.3809, 0.501, 0.2271], ["Si", "4e", 0.1299, 0.5687, 0.0976], ["Si", "4e", 0.3795, 0.0611, 0.4034], ["O", "4e", 0.0215, 0.7094, 0.1682], ["O", "4e", 0.129, 0.2333, 0.0913], ["O", "4e", 0.1289, 0.7102, 0.9529], ["O", "4e", 0.2408, 0.7099, 0.1692], ["O", "4e", 0.2731, 0.2262, 0.3306], ["O", "4e", 0.371, 0.7302, 0.3932], ["O", "4e", 0.3737, 0.1724, 0.5526], ["O", "4e", 0.4815, 0.1987, 0.3198]], "relaxed_in": "r²SCAN+U (U = 2.5 eV on Fe)", "starting_structure": "a calculated one from the Materials Project"}, "values": {"electron_mass_mₑ": "over 50", "electron_masses_by_direction_mₑ": {"along b": 33, "along c": "over 50", "along a": "over 50"}, "electron_density_of_states_mass_mₑ": 23, "effective_density_of_conduction_states_at_300_K_per_cm3": 2.8e+21, "distance_to_the_next_conduction_band_of_its_spin_eV": 0.0, "hole_mass_mₑ": "over 50", "hole_masses_by_direction_mₑ": {"along b": 38, "along c": "over 50", "normal to the bc plane": "over 50"}, "hole_density_of_states_mass_mₑ": 17, "effective_density_of_valence_states_at_300_K_per_cm3": 1.8e+21, "distance_to_the_next_valence_band_of_its_spin_eV": 0.0}, "ground_state": {"method": "r²SCAN+U", "program": "dft", "energy_above_hull_meV_per_atom": 19, "magnetic_order": "antiferromagnetic"}, "notes_on_the_results": {"notes": ["Electrons: 32.9 mₑ along b, 430 along c and 8400 along a, with a harmonic mean of 91. Their density-of-states mass, with all bands and valleys, is 23.1 mₑ. At the edge's own wavevector, the next band of its spin lies 0.01 eV higher. Among the states within 0.1 eV of the edge, that vertical distance falls to zero.", "Holes: 37.9 mₑ along b, 110 along c and 1400 normal to the bc plane, with a harmonic mean of 83. Their density-of-states mass, with all bands and valleys, is 17.4 mₑ. At the edge's own wavevector, the next band of its spin lies 0.07 eV lower. Among the states within 0.1 eV of the edge, that vertical distance falls to zero."], "on_the_method": {"known_error": "We have no test on magnets or on bands as narrow as its electrons' and holes', whose masses depend strongly on the functional and the U, and whose real carriers often hop as small polarons."}}, "run_times": {"this_property": ["r²SCAN+U single point with band energies, 7 runs (54 atoms, 72 k-points, spin-polarised): from 70 s (bands at 50 k-points) to 6.3 min (bands at 160 k-points) on 16 vCPUs, summing to 25 min.", "BoltzTraP2, band interpolation and Boltzmann transport (54 atoms, 22 bands, 50 irreducible k-points): 7 s on 4 vCPUs (AMD EPYC).", "Together these used 6.6 vCPU-hours."]}}